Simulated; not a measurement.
{"step": "SiF3CH3* → SiF2CH3* + F*", "face": "NiSi(111)", "about": "Part of a network of reactions for the thermal atomic layer deposition of NiSi on itself. The slab was cut from the crystal at rev-vdW-DF2's lattice (a = 5.156, b = 3.364, c = 5.600 Å), and is 8.2 Å thick, with its lowest 57% of atoms held and Ni and Si outermost. In rev-vdW-DF2 it had the lowest surface energy, by only 1 to 3%, of 39 endings of 9 low-index faces that aren't polar, each in its smallest cell, at chemical potentials midway between those of the film's equilibria with its two neighbouring solids. In rev-vdW-DF2's tests of this slab with Cl, CO and an adatom, a finer k-mesh than the energies' moved an energy of adsorption by up to 0.01 eV (0.8%), a wider cell (where the site was the same) by 0.009 eV (0.7%), and more held layers by 0.03 eV (2.3%), where the percentages are of those energies' mean size.", "method": "Plane-wave PAW DFT in our DFT code. rev-vdW-DF2 made the structures and vibrations, from starts that learned potentials proposed, and r²SCAN+rVV10, optB88-vdW and RPBE are single points on those structures. optB88-vdW is close kin to rev-vdW-DF2, so their agreement shows little, and RPBE has no dispersion, so it binds large fragments too weakly. A star marks what is adsorbed. Each fragment is alone in its cell on a clean face, where a film that grows is crowded and rough. Energies are electronic, with no zero-point energy unless they say so. The slab is Ni42Si48, with its lowest 51 atoms held, in a cell of 1.16 nm² by 27.5 Å, with a dipole correction. Its k-mesh is 2×2 shifted for structures and 3×3 shifted for energies, which are extrapolated from a Gaussian smearing of 0.2 eV. Each energy had a search for lower electronic states. rev-vdW-DF2's also tested for a magnet, and the other methods have spin only where it found one. Wavenumbers are with the slab held still, so by the reduced mass the stretch of a bond to one of its atoms is too low, by up to about half where that atom is much the lighter. Reactants and products are each at their lowest found, and apart, from runs that aren't among those timed here. For a metal complex that any cycle doses, a whole silane, H2, O2, O3 and N2O, that is only among the forms in which it lands from the gas. Free molecules and solids were relaxed in rev-vdW-DF2 too, in cells and meshes of their own, and each method has one cutoff for them and the slab. Atoms count as bonded within 1.22 times the sum of their covalent radii plus 0.1 Å, and hollows of different stacking aren't told apart.", "search": "The learned potential PET-MAD began 18 scans and 40 guesses with the bonds half made, and refined the lowest, which it also tried at 24 other places. Another learned potential climbed from 32 copies of the lowest tops. DFT tried 4 of the lowest paths, and a lower one may exist. Moves between sites and conformers are taken to be faster than the step. One calculator jumped between all these structures, which is the likely cause of any warning on its trajectory's energy.", "known_errors": ["Against 15 barriers of small molecules on Ru, Rh, Ir and NiAl, derived from measurements (three are those of functionals that match molecular beams, one of them RPBE), the mean absolute error was 0.41 eV (46% of the mean size) in rev-vdW-DF2, 0.50 (55%) in r²SCAN+rVV10, 0.35 (39%) in optB88-vdW and 0.16 (18%) in RPBE. On average rev-vdW-DF2 put the 7 from the gas 0.56 eV (77%) too low, the 5 splittings on the surface 0.29 eV (31%) too low and the 3 recombinations 0.28 eV (22%) too high. In rev-vdW-DF2, 29 differences between them of over 0.2 eV (0.87 on average) were 58% off, and 86% had the right sign. So rev-vdW-DF2 missed our pass mark (0.2 eV and 25%, with differences under 50% off and 85% right in sign). RPBE met it. Trends between faces are barely tested. No measured case had a halogen, a precursor or a large ligand, or was on Mo or a silicide.", "A random 162 steps were searched again on PET-MAD alone, about three times as hard and from another seed. In rev-vdW-DF2 its top was over 0.1 eV lower (about 14% of a typical barrier) in 24, and that much higher in 11. Only 10 of the lower ones were converged saddles that lead to the products, and those were at most 0.5 eV lower.", "As a test of the program alone, VASP made r²SCAN+rVV10 single points on the same structures for 1099 steps of smaller fragments without spin. Its barriers differed from our DFT code's by a mean 0.004 eV (0.6% of their mean size), and by at most 0.03."], "outcome": "The top is a saddle that was converged on DFT's forces, with a negative curvature along its mode. DFT relaxations from its two sides gave the structures before and after it. Those could stop at 0.05 eV/Å, so either may be a shelf and no true minimum.", "top_above_the_reactants_eV": {"rev-vdW-DF2": 0.84, "r²SCAN+rVV10": 0.78, "optB88-vdW": 0.89, "RPBE": 1.1, "range": "0.32 eV, 35% of their mean size (0.11 eV without RPBE)"}, "top_above_the_free_molecule_eV": {"rev-vdW-DF2": 0.53, "r²SCAN+rVV10": 0.43, "optB88-vdW": 0.49, "RPBE": 1.21, "range": "0.78 eV, 117% of their mean size (0.10 eV without RPBE)", "signs": "agree"}, "reaction_energy_eV": {"rev-vdW-DF2": -0.86, "r²SCAN+rVV10": -1.0, "optB88-vdW": -0.85, "RPBE": -0.7, "range": "0.30 eV, 35% of their mean size (0.15 eV without RPBE)", "signs": "agree"}, "rates": {"about": "By transition-state theory, at kT/h over the highest in free energy of the top and the two sides, with no tunnelling, diffusion or count of equivalent paths. Where two fragments meet, a constant is per site, and is to be multiplied by both coverages. The adsorbate's atoms vibrate harmonically on a rigid slab, with imaginary modes and those under 50 cm⁻¹ raised to that, which understates the entropy of what is loosely bound.", "°C": [200, 300, 400], "forward": {"rev-vdW-DF2_zero_point_change_to_the_top_eV": -0.02, "rev-vdW-DF2_prefactor_over_the_top_at_300_°C_per_s": "2.2e+11", "log10_rate_constant_per_s": {"rev-vdW-DF2": [2.6, 4.1, 5.2], "r²SCAN+rVV10": [3.2, 4.7, 5.7], "optB88-vdW": [2.1, 3.7, 4.8], "RPBE": [-0.2, 1.8, 3.2], "range": [3.4, 2.9, 2.5], "range_without_RPBE": [1.1, 1.0, 0.9]}}, "backward": {"rev-vdW-DF2_zero_point_change_to_the_top_eV": 0.01, "rev-vdW-DF2_prefactor_over_the_top_at_300_°C_per_s": "1.5e+12", "log10_rate_constant_per_s": {"rev-vdW-DF2": [-5.9, -2.8, -0.6], "r²SCAN+rVV10": [-6.9, -3.5, -1.2], "optB88-vdW": [-6.4, -3.2, -0.9], "RPBE": [-7.1, -3.7, -1.3], "range": [1.2, 0.9, 0.7], "range_without_RPBE": [1.0, 0.7, 0.6]}}, "from_the_gas": {"about": "Of an ideal gas that is trapped at every collision, and then either leaves or takes this step, on 15 sites a nm².", "collisions_per_site_and_s_at_10_Pa": [8100.0, 7300.0, 6800.0], "log10_chance_per_collision": {"rev-vdW-DF2": [-10.0, -8.9, -8.0], "r²SCAN+rVV10": [-8.9, -8.0, -7.3], "optB88-vdW": [-9.6, -8.5, -7.7], "RPBE": [-17.3, -14.9, -13.1], "range": [8.4, 6.9, 5.8], "range_without_RPBE": [1.1, 0.9, 0.7]}}}, "in_rev-vdW-DF2": {"apart": {"SiF3CH3*": "no bond to the slab", "SiF2CH3*": "Si to 1 Si", "F*": "F to 1 Si"}, "along_the_path": {"before": {"eV_against_the_top_on_the_structures_mesh": -0.78, "parting_Si5–F8_Å": 1.6, "bonded": "no bond to the slab"}, "top": {"eV_against_the_top_on_the_structures_mesh": 0.0, "parting_Si5–F8_Å": 1.79, "bonded": "F to 1 Si"}, "after": {"eV_against_the_top_on_the_structures_mesh": -1.29, "parting_Si5–F8_Å": 3.09, "bonded": "Si to 1 Ni; F to 1 Si"}}, "at_the_top": {"bonds_to_the_slab_Å": {"F8–Si(s)": [1.87]}, "own_bonds_Å": {"C1–H2": 1.09, "C1–H3": 1.1, "C1–H4": 1.1, "C1–Si5": 1.86, "Si5–F6": 1.6, "Si5–F7": 1.6, "Si5–F8": 1.79}, "bader_charge_e": -0.3, "bader_charges_e": {"C1": -0.71, "H2": 0.04, "H3": 0.04, "H4": 0.04, "Si5": 2.89, "F6": -0.84, "F7": -0.84, "F8": -0.92}, "work_function_eV": {"clean": 4.92, "with_it": 4.84}, "largest_move_of_a_slab_atom_Å": 0.13, "wavenumbers_cm-1": "127i 7i 41 56 86 151 227 237 253 266 304 396 435 683 777 799 817 920 1221 1378 1395 2920 3030 3070", "structure_Å": "C1 0.00 0.00 2.97; H2 -0.59 -0.80 2.52; H3 1.02 -0.02 2.57; H4 0.03 -0.12 4.07; Si5 -0.79 1.67 2.71; F6 0.16 2.65 3.54; F7 -2.24 1.57 3.38; F8 -1.30 3.03 1.66; Si(s) -0.75 3.04 -0.13"}}, "notes": ["SiF3CH3* is taken as it lands from the gas, with no full bond from its Si to the slab. A form with one may be much lower, and may be the one in which it lands on another face.", "In RPBE the reactant lies above the free molecule at this structure, so that method's rates here mean little."], "run_times": ["a search for a fragment's poses with the learned potential PET-MAD (98 atoms): 852 s on 16 vCPUs (AMD EPYC).", "a search for a step's saddles with the learned potential PET-MAD (98 atoms): 2,103 s on 16 vCPUs (AMD EPYC).", "rev-vdW-DF2 search for a saddle and its ends in our DFT code, with the learned potential PET-MAD choosing the steps, 2 runs (98 atoms): 580 to 1,486 s each on 16 vCPUs (AMD EPYC).", "rev-vdW-DF2 relaxation of a slab in our DFT code (90 atoms): 40 s on 16 vCPUs (AMD EPYC).", "rev-vdW-DF2 single point on a slab in our DFT code, with a search for lower electronic states, 3 runs (90 to 98 atoms): 25 to 458 s each on 16 vCPUs (AMD EPYC).", "r²SCAN+rVV10 single point on a slab in our DFT code, with a search for lower electronic states, 2 runs (90 to 98 atoms): 171 to 256 s each on 16 vCPUs (AMD EPYC).", "optB88-vdW single point on a slab in our DFT code, with a search for lower electronic states, 2 runs (90 to 98 atoms): 38 to 73 s each on 16 vCPUs (AMD EPYC).", "RPBE single point on a slab in our DFT code, with a search for lower electronic states, 2 runs (90 to 98 atoms): 40 to 111 s each on 16 vCPUs (AMD EPYC, Intel Xeon).", "searches for saddles and their ends with a learned potential, and not DFT (98 atoms): 23 s on one shared H100.", "rev-vdW-DF2 force constants of an adsorbate by finite differences in our DFT code, 2 runs (98 atoms): 574 to 590 s each on 16 vCPUs (AMD EPYC)."]}